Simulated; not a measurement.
{"material": "amorphous SiO₂/largely crystalline HfO₂ with an oxide layer of 50% Ge and 50% Lu, at 10.9×10¹⁴ cations/cm²", "family": "thinner and thicker dipole layers between amorphous silica and largely crystalline hafnia", "design": {"dopant": "Ge", "codopant": "Lu", "share": 50, "cations": 12}, "added_cations_1e14_per_cm2": {"Ge": 5.44, "Lu": 5.44}, "method": "Learned potentials made this structure. NEP89 quenched the two films, and PET-MAD relaxed them, and then, with every mass set to 25 u, melted the middle of the stack at 5000 K, held it at 3200 K for 4.5 ps, cooled it to 1400 K in 9 ps and then to 100 K, and relaxed it. r²SCAN at 500 eV (PAW, Γ point, dipole correction) then relaxed it for up to 12 steps, towards 0.12 eV/Å. Atoms tagged 0 stayed where the potentials put them, and those tagged 2 moved as one body. The undoped stacks' and crystalline oxides' values were calculated beforehand in the DFT code, with the same PAW files. A threshold shift is the vacuum step of a blank, which is the same stack with a layer of HfO₂, less this stack's. The blank's layer has as many cations as this one. What HSE06 adds to the blank is taken from a blank with eight. No cell was tested for whether bonds still join the silica to the hafnia.", "check_against_measurements": "At this dose the method failed its check. With La, Al and Y, mean shifts from the blank were 0.37 V off, where predicting no shift gives 0.29, though the three came out in the measured order. From the stack with no layer, which wasn't the check's zero, they were 0.20 V off. The measured values were interpolated or scaled from other doses, and the other elements and quantities are unchecked at this one. No measured shift was compared for Ge. No measured shift was compared for Lu.", "limits": "There is no silicon channel, gate metal or fixed charge, and the layer was put at the interface by hand. The potentials have no explicit long-range electrostatics. PET-MAD's energies favour large dipoles more than r²SCAN's do, so it probably exaggerates differences between layers. The slab's free faces can set its gap. The melt's height is fixed by an assumed volume for each oxide, which the added thickness mostly repeats.", "note": "This is one small glass. Its step scatters from glass to glass by 0.6 to 1.2 V, depending on the layer, so only the mean of many is a prediction. A state's shares are as the DFT code divides it among the atoms, and another division would give other shares.", "zero_of_the_shifts": "The blank only adds HfO₂ to HfO₂, which should shift nothing, yet its vacuum step lies 0.41 ± 0.05 V from that of the stack with no layer, for an unknown cause. So the zero of these shifts is unsure by about that much, and those from the blank were mostly more negative than the measured ones. This layer's mean shift is negative from the blank and positive from the stack with no layer, so the calculation doesn't show which way it moves a threshold.", "threshold_shift_of_all_cells_V": {"mean": -0.181, "standard_error": 0.082, "cells": 127, "mean_from_the_stack_with_no_layer": 0.219}, "r2SCAN": {"vacuum_step_hafnia_less_silica_eV": -0.877, "slab_gap_eV": 3.971, "highest_filled_state_shares": {"Si": 0.0, "O": 0.95, "Hf": 0.02, "Lu": 0.0, "Ge": 0.02}, "lowest_empty_state_shares": {"Si": 0.04, "O": 0.62, "Hf": 0.1, "Lu": 0.07, "Ge": 0.17}, "threshold_shift_V": -0.471, "largest_force_left_eV_per_angstrom": 0.092, "dopants": {"Ge": {"effective_coordination_number": 4.15, "oxygen_bond_angstrom": 1.774, "share_of_its_oxygens_on_Si": 0.21, "share_of_its_oxygens_on_Hf": 0.62}, "Lu": {"effective_coordination_number": 5.2, "oxygen_bond_angstrom": 2.219, "share_of_its_oxygens_on_Si": 0.42, "share_of_its_oxygens_on_Hf": 0.55}}, "Si_O_Si_bridges": 41, "oxygens_on_one_Si": 14, "O_O_bonds": 0}, "structure_from_the_learned_potentials": {"cell_angstrom": [10.5, 10.5, 30.0], "elements": "Si O Si Si Si O O O O Si O O Si O O O O O Si O O Si O O Si Si O Si O Si O O O O Si O O Si O Si O O O Si Si O Si Si Si O Si O O O Si O O O O O O O O Si O O O O O Si O O O Hf Hf Hf Hf Hf Hf O Hf O Hf O O O O O Hf Hf O O O O Hf O O O Hf O O O O O Hf O O O O Hf Hf Hf Hf O O O O O O O O Hf O Hf O O O Hf O O O O Hf O O O O Hf O Hf O O Hf O Lu O O Lu Ge Ge Lu O O O Ge O Lu Lu Ge O O O O O O O Ge O O O O Ge O O Lu O O", "tags": "111101100011101111100011001001100010010001111001001111000110010000110111121221211111212122211222211112121211212212112211112112211122112222221222111111111111111111111111111111111", "positions_angstrom": [[9.109, 8.453, 11.748], [10.145, 9.588, 11.307], [2.745, 8.868, 13.771], [2.113, 7.003, 9.276], [8.864, 7.868, 6.232], [9.976, 1.424, 12.437], [1.147, 5.765, 9.717], [5.533, 2.681, 6.57], [7.373, 4.471, 5.93], [2.384, 2.802, 8.785], [2.199, 9.86, 12.614], [9.322, 4.281, 10.128], [4.959, 5.053, 11.748], [10.433, 10.126, 8.461], [3.819, 10.076, 10.378], [9.214, 1.166, 9.827], [8.713, 7.776, 10.352], [3.449, 1.877, 9.502], [7.598, 7.504, 9.212], [9.747, 3.645, 5.281], [7.304, 3.575, 8.374], [9.928, 2.061, 5.661], [5.751, 6.417, 12.309], [10.016, 7.347, 12.616], [4.35, 5.27, 8.69], [6.373, 3.944, 7.08], [2.413, 7.702, 10.694], [0.784, 9.171, 7.448], [3.167, 4.187, 8.57], [9.59, 4.338, 15.293], [8.014, 4.046, 15.599], [6.188, 0.344, 5.551], [8.029, 0.079, 7.396], [1.421, 7.861, 8.134], [0.412, 4.395, 10.385], [2.064, 2.247, 7.322], [4.922, 0.519, 7.904], [5.178, 1.971, 12.065], [10.311, 8.581, 6.311], [8.949, 4.845, 6.062], [3.718, 6.763, 8.769], [8.648, 6.481, 17.686], [7.946, 9.046, 12.659], [8.416, 4.646, 8.874], [4.623, 0.786, 9.494], [1.906, 10.106, 6.765], [2.13, 1.106, 6.189], [10.252, 0.664, 11.042], [5.07, 1.144, 6.403], [5.334, 5.141, 7.421], [2.694, 0.368, 11.459], [5.421, 3.555, 16.399], [5.702, 1.338, 10.586], [7.493, 5.896, 9.211], [7.746, 10.481, 5.791], [3.649, 1.097, 5.605], [9.071, 6.394, 5.557], [5.11, 5.252, 10.121], [5.497, 3.58, 12.064], [9.815, 1.931, 7.29], [0.899, 1.515, 5.19], [3.577, 1.569, 12.095], [9.45, 4.824, 7.619], [9.256, 0.728, 8.229], [8.181, 7.773, 7.717], [7.981, 8.925, 5.351], [3.435, 5.257, 12.106], [5.819, 1.482, 13.42], [8.751, 1.072, 5.073], [10.384, 7.369, 14.236], [6.223, 8.223, 9.579], [1.064, 3.142, 9.605], [8.8, 0.948, 21.269], [7.089, 9.044, 24.497], [5.199, 7.436, 19.49], [8.839, 6.46, 23.398], [5.336, 1.209, 23.396], [3.486, 4.925, 20.71], [5.336, 6.458, 23.4], [6.856, 3.645, 18.962], [7.206, 4.692, 20.79], [1.823, 0.615, 21.05], [7.687, 9.168, 14.666], [5.474, 8.971, 20.887], [1.835, 10.339, 24.867], [8.952, 6.248, 21.248], [0.092, 5.052, 22.919], [5.44, 6.373, 17.534], [0.088, 9.047, 24.498], [1.836, 6.459, 23.403], [0.084, 10.301, 22.914], [0.019, 0.801, 18.906], [1.715, 3.572, 20.365], [3.585, 10.296, 22.912], [0.088, 3.795, 24.5], [7.088, 2.322, 23.108], [1.835, 2.645, 24.924], [5.058, 6.278, 21.213], [8.802, 7.486, 19.663], [2.96, 4.891, 16.64], [3.188, 7.786, 17.015], [8.839, 7.896, 24.925], [10.165, 3.158, 14.397], [5.336, 10.337, 24.869], [7.186, 10.135, 20.818], [0.088, 7.577, 23.108], [8.971, 3.791, 20.696], [5.324, 3.697, 21.033], [8.835, 10.338, 24.873], [3.79, 10.186, 20.849], [8.838, 1.209, 23.398], [3.588, 9.045, 24.496], [10.37, 10.327, 20.66], [1.837, 7.899, 24.927], [6.991, 6.285, 19.576], [2.979, 1.856, 16.91], [7.089, 10.295, 22.912], [3.586, 7.571, 23.111], [5.457, 1.021, 21.285], [8.822, 8.942, 21.095], [1.985, 9.821, 17.825], [5.466, 2.295, 19.602], [0.087, 2.329, 23.105], [1.928, 7.729, 18.655], [0.35, 6.01, 19.121], [7.088, 7.572, 23.109], [8.834, 5.087, 24.87], [3.697, 10.207, 16.867], [5.704, 9.025, 14.649], [7.314, 8.79, 19.1], [5.337, 2.645, 24.922], [3.584, 5.044, 22.916], [0.174, 4.788, 20.846], [1.842, 6.047, 21.345], [7.085, 5.046, 22.914], [3.586, 2.322, 23.109], [5.335, 5.086, 24.872], [3.586, 3.794, 24.5], [8.839, 2.646, 24.926], [1.834, 1.211, 23.394], [3.419, 6.243, 19.178], [5.338, 7.896, 24.923], [7.088, 3.793, 24.498], [1.837, 5.088, 24.879], [6.588, 2.095, 15.211], [3.972, 8.09, 13.009], [0.654, 7.453, 16.934], [7.019, 5.016, 17.34], [3.812, 3.402, 17.052], [4.001, 6.334, 16.532], [1.912, 1.8, 19.047], [5.71, 0.683, 16.62], [3.897, 3.47, 18.854], [6.851, 0.77, 19.083], [5.596, 7.323, 14.016], [1.354, 0.813, 10.685], [4.619, 7.893, 10.847], [1.706, 6.278, 12.195], [6.664, 10.044, 17.763], [1.56, 7.641, 14.028], [10.072, 5.845, 14.735], [3.896, 0.874, 19.226], [3.141, 8.569, 19.988], [9.692, 8.567, 15.006], [4.496, 6.243, 14.864], [0.66, 4.541, 11.929], [9.883, 1.426, 14.205], [3.051, 9.689, 15.09], [5.118, 9.144, 17.97], [0.07, 8.635, 19.319], [8.245, 0.868, 14.596], [10.3, 6.023, 17.408], [7.271, 7.119, 14.602], [10.358, 4.402, 16.774], [10.415, 9.825, 16.983], [0.345, 0.612, 15.381], [8.07, 9.702, 16.748]]}, "structure_after_r2SCAN": {"cell_angstrom": [10.5, 10.5, 30.0], "elements": "Si O Si Si Si O O O O Si O O Si O O O O O Si O O Si O O Si Si O Si O Si O O O O Si O O Si O Si O O O Si Si O Si Si Si O Si O O O Si O O O O O O O O Si O O O O O Si O O O Hf Hf Hf Hf Hf Hf O Hf O Hf O O O O O Hf Hf O O O O Hf O O O Hf O O O O O Hf O O O O Hf Hf Hf Hf O O O O O O O O Hf O Hf O O O Hf O O O O Hf O O O O Hf O Hf O O Hf O Lu O O Lu Ge Ge Lu O O O Ge O Lu Lu Ge O O O O O O O Ge O O O O Ge O O Lu O O", "tags": "111101100011101111100011001001100010010001111001001111000110010000110111121221211111212122211222211112121211212212112211112112211122112222221222111111111111111111111111111111111", "positions_angstrom": [[9.192, 8.416, 11.69], [10.23, 9.527, 11.197], [2.801, 8.823, 13.71], [2.102, 6.988, 9.271], [8.864, 7.868, 6.232], [9.998, 1.325, 12.399], [1.138, 5.746, 9.693], [5.533, 2.681, 6.57], [7.373, 4.471, 5.93], [2.384, 2.802, 8.785], [2.224, 9.831, 12.579], [9.311, 4.281, 10.134], [5.026, 4.998, 11.709], [10.433, 10.126, 8.461], [3.817, 10.062, 10.344], [9.217, 1.154, 9.823], [8.751, 7.723, 10.318], [3.472, 1.897, 9.5], [7.608, 7.493, 9.206], [9.747, 3.645, 5.281], [7.304, 3.575, 8.374], [9.928, 2.061, 5.661], [5.814, 6.366, 12.244], [10.089, 7.307, 12.551], [4.35, 5.27, 8.69], [6.373, 3.944, 7.08], [2.414, 7.669, 10.69], [0.784, 9.171, 7.448], [3.167, 4.187, 8.57], [9.701, 4.243, 15.17], [8.123, 3.954, 15.472], [6.188, 0.344, 5.551], [8.029, 0.079, 7.396], [1.421, 7.861, 8.134], [0.405, 4.375, 10.366], [2.064, 2.247, 7.322], [4.922, 0.519, 7.904], [5.228, 1.918, 12.036], [10.311, 8.581, 6.311], [8.949, 4.845, 6.062], [3.718, 6.763, 8.769], [8.774, 6.366, 17.543], [8.05, 9.043, 12.602], [8.415, 4.645, 8.874], [4.622, 0.781, 9.484], [1.906, 10.106, 6.765], [2.13, 1.106, 6.189], [10.289, 0.615, 10.991], [5.07, 1.144, 6.403], [5.334, 5.141, 7.421], [2.716, 0.35, 11.441], [5.514, 3.473, 16.308], [5.732, 1.295, 10.555], [7.479, 5.89, 9.192], [7.746, 10.481, 5.791], [3.649, 1.097, 5.605], [9.071, 6.394, 5.557], [5.147, 5.204, 10.087], [5.557, 3.525, 12.045], [9.815, 1.931, 7.29], [0.899, 1.515, 5.19], [3.621, 1.533, 12.084], [9.45, 4.824, 7.619], [9.256, 0.728, 8.229], [8.181, 7.773, 7.717], [7.981, 8.925, 5.351], [3.498, 5.186, 12.047], [5.894, 1.381, 13.359], [8.751, 1.072, 5.073], [10.453, 7.3, 14.169], [6.249, 8.232, 9.58], [1.044, 3.126, 9.574], [8.92, 0.765, 21.126], [7.215, 8.844, 24.349], [5.323, 7.276, 19.36], [8.965, 6.26, 23.25], [5.463, 1.008, 23.247], [3.609, 4.756, 20.552], [5.463, 6.258, 23.251], [6.987, 3.477, 18.824], [7.341, 4.514, 20.643], [1.945, 0.44, 20.902], [7.764, 9.112, 14.604], [5.588, 8.805, 20.753], [1.962, 10.139, 24.718], [9.072, 6.065, 21.1], [0.218, 4.851, 22.771], [5.554, 6.251, 17.398], [0.214, 8.847, 24.35], [1.963, 6.258, 23.254], [0.211, 10.101, 22.766], [0.102, 0.629, 18.775], [1.83, 3.4, 20.203], [3.712, 10.096, 22.763], [0.214, 3.594, 24.352], [7.215, 2.121, 22.96], [1.962, 2.445, 24.775], [5.191, 6.093, 21.06], [8.915, 7.33, 19.536], [3.045, 4.773, 16.507], [3.295, 7.653, 16.882], [8.965, 7.696, 24.777], [10.301, 3.054, 14.312], [5.463, 10.137, 24.72], [7.302, 9.961, 20.683], [0.215, 7.377, 22.96], [9.104, 3.614, 20.54], [5.462, 3.51, 20.904], [8.962, 10.137, 24.724], [3.913, 10.023, 20.7], [8.965, 1.009, 23.249], [3.714, 8.844, 24.348], [10.484, 10.148, 20.524], [1.964, 7.698, 24.778], [7.122, 6.103, 19.42], [3.071, 1.749, 16.792], [7.216, 10.094, 22.764], [3.713, 7.37, 22.962], [5.573, 0.846, 21.138], [8.935, 8.759, 20.968], [2.104, 9.706, 17.73], [5.59, 2.14, 19.458], [0.213, 2.129, 22.957], [2.057, 7.583, 18.524], [0.483, 5.858, 18.979], [7.215, 7.371, 22.96], [8.961, 4.887, 24.721], [3.826, 10.109, 16.786], [5.785, 8.9, 14.607], [7.42, 8.624, 18.978], [5.464, 2.445, 24.774], [3.71, 4.844, 22.768], [0.299, 4.619, 20.695], [1.972, 5.866, 21.194], [7.211, 4.845, 22.766], [3.713, 2.122, 22.96], [5.462, 4.886, 24.724], [3.712, 3.593, 24.351], [8.965, 2.445, 24.777], [1.961, 1.01, 23.246], [3.543, 6.084, 19.03], [5.464, 7.696, 24.774], [7.214, 3.593, 24.349], [1.964, 4.888, 24.73], [6.695, 2.043, 15.126], [4.007, 8.036, 12.942], [0.767, 7.337, 16.796], [7.137, 4.897, 17.243], [3.895, 3.295, 16.937], [4.108, 6.203, 16.409], [2.006, 1.607, 18.903], [5.831, 0.591, 16.53], [4.026, 3.34, 18.733], [6.985, 0.623, 18.968], [5.726, 7.214, 13.95], [1.391, 0.813, 10.653], [4.624, 7.864, 10.817], [1.773, 6.202, 12.193], [6.77, 9.914, 17.654], [1.621, 7.603, 13.984], [10.19, 5.748, 14.607], [4.026, 0.715, 19.064], [3.268, 8.405, 19.856], [9.746, 8.479, 14.944], [4.62, 6.108, 14.747], [0.699, 4.488, 11.902], [9.979, 1.331, 14.159], [3.14, 9.645, 15.013], [5.236, 9.006, 17.848], [0.189, 8.471, 19.196], [8.34, 0.79, 14.56], [10.425, 5.907, 17.279], [7.408, 7.033, 14.481], [10.463, 4.291, 16.646], [10.528, 9.683, 16.894], [0.451, 0.498, 15.306], [8.184, 9.581, 16.665]]}, "run_times": ["melt and quench of 2 cells with the learned potential PET-MAD, 64 runs (177 atoms): 4,263 to 6,006 s each on 4 vCPUs (AMD EPYC).", "r²SCAN relaxation, 127 runs (177 atoms): 154 to 1,325 s each on 16 vCPUs (AMD EPYC, Intel Xeon).", "HSE06 single point, 4 runs (177 atoms): 616 to 988 s each on 16 vCPUs (AMD EPYC, Intel Xeon).", "r²SCAN relaxation (177 atoms): 655 s on 16 vCPUs (Intel Xeon)."]}